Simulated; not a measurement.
{"formula": "Ta5Ge3", "space_group": "I4/mcm", "property": "relaxed structure and formation energy", "method": {"name": "r²SCAN", "program": "dft", "known_error": "On alloys and other crystals with few anions or none in our tests, it missed measured formation enthalpies by 0.05 eV per atom and volumes by 1.5% on average."}, "notes": ["A learned potential took the relaxation's first steps, and DFT finished it. No distortion of lower symmetry was looked for, except any that an order of spins or orbitals brings, so the crystal may be unstable against one.", "The values with spin–orbit coupling rest on a further run, with no atom moved. All the others leave it out.", "The hull is built from a list of measured and predicted phases of these elements, in the same method. Most of those were relaxed by a learned potential and then loosely by DFT, which in a few left the potential's cell as it was.", "In our tests the cohesive energies of 22 transition metals missed by 0.4 eV per atom on average, and a compound carries its elements' errors in proportion.", "The states at the Fermi level are averaged over about 0.1 eV.", "A label such as Ta1 counts that element's sites, in the structure's order.", "The formation energy is relative to bcc Ta and diamond Ge."], "values": {"formation_energy_eV_per_atom": -0.418, "energy_above_hull_meV_per_atom": 0, "cohesive_energy_eV_per_atom": 6.85, "band_gap_eV": 0.0, "states_at_fermi_level_per_eV_per_atom": 0.38, "unenhanced_sommerfeld_coefficient_mJ_per_K2_per_mol_of_atoms": 0.89, "density_g_per_cm3": 14.12, "volume_Å3_per_atom": 16.5, "magnetic_order": "none", "formation_energy_with_spin_orbit_eV_per_atom": -0.428, "band_gap_with_spin_orbit_eV": 0.0, "states_at_fermi_level_with_spin_orbit_per_eV_per_atom": 0.38, "dimensions_of_bonding": 3, "is_polar": false, "nearest_neighbours_Å": {"Ge–Ge": 2.55, "Ta–Ge": 2.58}, "neighbours": {"Ta1": "6 Ge (4 at 2.58 and 2 at 3.01 Å) and 8 Ta at 3.10 Å", "Ta2": "5 Ge (1 at 2.66, 2 at 2.71 and 2 at 2.74 Å) and 10 Ta at 2.85 to 3.52 Å", "Ge1": "10 Ta (8 at 2.74 and 2 at 3.01 Å)", "Ge2": "1 Ge at 2.55 Å and 8 Ta (2 at 2.58, 2 at 2.66 and 4 at 2.71 Å)"}, "lowest_mixture_of_other_formulas": [{"formula": "Ta2Ge", "space_group": "Pnma", "share_of_atoms": 0.75, "formation_energy_eV_per_atom": -0.383, "structure_is_from": "OQMD"}, {"formula": "TaGe", "space_group": "P2_13", "share_of_atoms": 0.25, "formation_energy_eV_per_atom": -0.316, "structure_is_from": "Alexandria"}], "energy_above_that_mixture_meV_per_atom": -52}, "measured": ["Measured: band gap 0 eV (α, metallic, no gap)."], "structure": {"cell": {"a": 6.627, "c": 12.024}, "sites": [["Ta", "4c", 0, 0, 0], ["Ta", "16l", 0.1609, 0.6609, 0.1539], ["Ge", "4a", 0, 0, 0.25], ["Ge", "8h", 0.364, 0.864, 0]], "relaxed_in": "r²SCAN", "before_relaxation": {"source": "a calculated one from the Materials Project", "space_group": "I4/mcm", "cell": {"a": 6.635, "c": 12.017}, "sites": [["Ta", "4c", 0, 0, 0], ["Ta", "16l", 0.1608, 0.6608, 0.1538], ["Ge", "4a", 0, 0, 0.25], ["Ge", "8h", 0.3641, 0.8641, 0]]}}, "notes_on_the_results": {"notes": ["Another structure of this formula, one from the Materials Project in space group I4/mcm too but with its atoms arranged differently, lies 21 meV per atom above the crystal.", "The relaxed crystal is itself among the listed phases, one from our own calculations.", "No lower state came from starting with parallel spins."]}, "run_times": {"relaxation_and_ground_state": ["r²SCAN single point, 5 runs (16 atoms): from 6 s (147 k-points, light settings) to 32 s (147 k-points, spin-polarised, light settings) on 4 vCPUs (AMD EPYC), summing to 88 s.", "r²SCAN relaxation (16 atoms, 144 k-points, 6 steps): 27 s on 16 vCPUs (AMD EPYC).", "r²SCAN single point with band energies (16 atoms, 200 k-points, bands at 90 k-points): 11 s on 16 vCPUs (AMD EPYC).", "r²SCAN single point with density of states (16 atoms, 75 k-points, 600-point k-mesh for the density of states): 7 s on 16 vCPUs (AMD EPYC).", "r²SCAN+SOC single point with density of states (16 atoms, 75 k-points, 600-point k-mesh for the density of states): 2.3 min on 16 vCPUs (AMD EPYC).", "Together these used 54 vCPU-minutes."]}}